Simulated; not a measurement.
{"subject": "A step of wet etching: the Ge–Si bond of Ge(OH)₂–Si on an edge of a ten-atom cage cut from silicon and capped with H, as on a (100) face, with Si elsewhere, attacked in water by HO₂⁻, as an oxidant, with 3 further water molecules", "context": "The cluster is a free molecule that stands for one site of SiGe, with no lattice to hold it. The etchant is met in the SC-1 clean. Clusters and etchants are crossed systematically, so this needn't be a workable etch, and one step's rate isn't a film's etch rate.", "cluster_smiles": "[OH][Ge:1]1([OH])[SiH]2[SiH2][SiH]3[SiH2][SiH]([SiH2]2)[SiH2][SiH:2]1[SiH2]3", "etchant_smiles": "[O-:3][OH:4]", "numbered_atoms": "1 is the centre, 2 leaves it, and 3 or an atom like it attacks, and parts from 4. Protons on N, O, S and halogens are free to move, so the names are of the starting forms.", "total_charge": -1, "method": {"search": "A learned potential (OrbMol-v2), with a correction for the solvent that we fitted to DFT, searched at random for the complexes, intermediates and saddles, with protons passing directly or by way of the other molecules. It kept only paths on which the named etchant breaks the named bond, though a water may bind the centre too, and which leave the cluster's other bonds whole. So an attack by another of the molecules, on another bond or on a capping group may be faster. Most of that search ran on a quicker network that we taught to copy the potential, which then refined the lowest. All structures are closed shells, so no path by way of radicals, or of the solid's own electrons and holes, was searched.", "structures_and_vibrations": "B3LYP-D4 in PySCF, in a C-PCM continuum of water with SMD's radii (but at least 2 Å for metals), then converged the lowest candidates, followed each saddle downhill to both its ends by relaxations in short steps, and gave the vibrations, by differences of its forces. Its basis is def2-SVP on H to F, and def2-TZVP on heavier atoms without the main groups' f functions, with diffuse functions on N, chalcogens and halogens. Every structure, vibration and energy here is from DFT or beyond. ", "energies": "Final energies are single points by PySCF, in the def2-TZVPD basis with density fitting, in SMD's continuum of water at 25 °C, with SMD18's radii for Br and I and at least 2 Å for each metal. Elements past Kr have def2's scalar-relativistic core potentials, and there is no other relativity, no spin–orbit coupling and no counterpoise correction. The second continuum is C-PCM, with 1.2 times the van der Waals radii (1.32 Å for H, and at least 2.4 Å for metals) and no surface tensions. The values in a vacuum are on the same structures. There most ions with two or more negative charges don't bind their last electrons, which only the basis holds in.", "charges_and_bond_orders": "Charges, Wiberg's bond orders (both in intrinsic atomic orbitals) and frontier levels are ωB97M-V's in SMD. Atoms are numbered by their lines in that point's own structure, and angles are in degrees.", "free_energies": "A free energy adds to each method's energy the zero-point and thermal terms of a rigid rotor and harmonic oscillator, with Grimme's free-rotor entropy for soft modes, at 1 mol/L. Each state is the lowest arrangement that was found for it, with no symmetry number or entropy of conformers, so values are for one bond. Changes of conformer and of hydrogen bonds, the moves of protons away from an intermediate's centre or within the reactants' and products' complexes, and a metal's uptake of water are all taken to be fast.", "barriers_and_rates": "The barrier is the largest rise in free energy along the path, from the separate reactants, their complex, or any intermediate that is reached before that rise's top. B3LYP-D4, with estimated thermal terms, judges which minima off the path are so reached. But where such a minimum seemed deep enough to raise the barrier, and its way in lay within about 30 kJ/mol of that top, ωB97M-V at 25 °C settles it for all methods. Every method's barrier is along the path that is lowest by ωB97M-V, which needn't be its own lowest. Rates are Eyring's, with no tunnelling or recrossing. The continuum is that of pure water at 25 °C at every temperature, which is a rough stand-in for a hot or concentrated bath, and its own entropy is counted in the energy. Bringing molecules together costs a gas's entropy here, so a barrier from the separate reactants probably grows too fast with temperature, by roughly 15 kJ/mol in 100 K, and these rates give no reliable activation energy."}, "known_errors": "These calculations missed their check against measurements, in every method. On 31 measured rates of molecules in water, ωB97M-V's barriers are 13 kJ/mol (17%) off on average, which is over a hundredfold in rate. It orders 49 of 53 clearly different pairs of molecules' rates rightly, but its differences are about as far off as the measured ones are large. Against 19 etch rates of Si, Ge and their compounds, each taken as one site's barrier, it's 27 kJ/mol (30%) off, and orders only 16 of 21 clear pairs rightly, so it doesn't predict selectivities. Its 22 activation energies are 30 kJ/mol (51%) too low on average. No molecule tested an oxidation, fluoride's attack on Si, or any bond of Si or Ge but Si–O, and nothing tested HfO₂, ZrO₂, a low-k film or any III–V compound but AlN. For bonds of Ge, ωB97M-V rightly makes SiGe slower than Si in TMAH, but with a barrier 40 kJ/mol (46%) too high. That of Ge in H₂O₂ is 57 (83%) too high, which wrongly makes it slower than Si there, though it really etches far faster. In our oxidations by peroxides, ωB97M-V is on average 14 kJ/mol (about 12% of the barrier) above CCSD(T) at 100 highest saddles whose O–O is over 1.7 Å, by up to 49, but on average level with it at 292 shorter ones. So a barrier with a long O–O is probably too high, and its choice between two mechanisms with unlike O–O lengths is unreliable. The products' complex is the lowest oxidised form that was found, which may lie further steps beyond the last saddle. In our own tests, three new searches in place of the one, with an earlier and less thorough way of following them up, moved 102 barriers by 4 kJ/mol (6%) on average, 13 of them by over 10, and by at most 26. Converging and vibrating the structures again in a triple-zeta basis on every atom moved 21 smaller cases' barriers by 1.2 kJ/mol (1.4%) on average, and by at most 4. The forces leave out the grid's response. Adding it, on a finer grid, moved 34 structures' free energies by 0.3 kJ/mol on average (0.4% of a typical barrier), and by at most 3.", "separate_reactants": {"about": "The zero of every level is the cluster alone at 1 mol/L, and the etchant together with its waters at 1 mol/L, each in the continuum. The etchant's waters are arranged as in a further search, for forms with fewer hydrogen bonds, whose softer vibrations lower the free energy. ", "cluster": {"centre": "Ge2", "centre's_charge": 0.92, "centre's_neighbours": [{"atoms": "Ge2–Si11", "group": "SiH(Si)(Si), which leaves", "length_ang": 2.41, "bond_order": 0.92, "charge": 0.02}, {"atoms": "Ge2–O1", "group": "OH", "length_ang": 1.831, "bond_order": 0.72, "charge": -0.89, "hydrogen_bonds_accepted": 0, "angle_from_the_leaving_atom": 111}, {"atoms": "Ge2–O3", "group": "OH", "length_ang": 1.819, "bond_order": 0.77, "charge": -0.87, "hydrogen_bonds_accepted": 0, "angle_from_the_leaving_atom": 113}, {"atoms": "Ge2–Si4", "group": "SiH(Si)(Si)", "length_ang": 2.403, "bond_order": 0.93, "charge": 0.03, "angle_from_the_leaving_atom": 114}], "highest_filled_eV": -8.94, "lowest_empty_eV": 0.326}, "etchant_with_its_waters": {"molecules": "HO₂⁻ + 3 H₂O", "highest_filled_eV": -8.871, "imaginary_modes_counted_as_real_per_cm": ["54i"]}}, "mechanism": "oxidation in several steps", "lowest_path_found": [{"point": "the reactants' complex", "molecules": "GeSi₉H₁₅O₂⁻ + H₂O₂ + 3 H₂O", "free_energy_at_25_C_kJ_per_mol": {"ωB97M-V": 14.8, "PBE0-D3(BJ)": 8.3, "r²SCAN-D4": 3.9, "LC-ωPBE-D3(BJ)": 16.6, "ωB97M-V in C-PCM": 8.5}, "energy_without_thermal_terms_by_ωB97M-V_kJ_per_mol": -66.2, "centre": "Ge2", "centre's_charge": 0.9, "centre's_neighbours": [{"atoms": "Ge2–Si11", "group": "SiH(Si)(Si), which leaves", "length_ang": 2.412, "bond_order": 0.91, "charge": 0.02}, {"atoms": "Ge2–O1", "group": "O", "length_ang": 1.77, "bond_order": 0.9, "charge": -0.94, "hydrogen_bonds_accepted": 3, "angle_from_the_leaving_atom": 113}, {"atoms": "Ge2–O3", "group": "OH", "length_ang": 1.841, "bond_order": 0.71, "charge": -0.91, "hydrogen_bonds_accepted": 0, "angle_from_the_leaving_atom": 106}, {"atoms": "Ge2–Si4", "group": "SiH(Si)(Si)", "length_ang": 2.419, "bond_order": 0.89, "charge": -0.0, "angle_from_the_leaving_atom": 111}]}, {"point": "saddle 1", "what": "Between the two ends of its descents, Si11–O13 forms.", "unstable_mode_per_cm": "79i", "that_mode_mostly_changes": ["Si11–O13"], "free_energy_at_25_C_kJ_per_mol": {"ωB97M-V": 37.9, "PBE0-D3(BJ)": 40.5, "r²SCAN-D4": 32.7, "LC-ωPBE-D3(BJ)": 46.3, "ωB97M-V in C-PCM": 32.0}, "energy_without_thermal_terms_by_ωB97M-V_kJ_per_mol": -42.4, "centre": "Ge2", "centre's_charge": 0.9, "centre's_neighbours": [{"atoms": "Ge2–Si11", "group": "SiH(Si)(Si), which leaves", "length_ang": 2.414, "bond_order": 0.9, "charge": 0.12}, {"atoms": "Ge2–O1", "group": "OH", "length_ang": 1.825, "bond_order": 0.73, "charge": -0.9, "hydrogen_bonds_accepted": 0, "angle_from_the_leaving_atom": 118}, {"atoms": "Ge2–O3", "group": "OH", "length_ang": 1.816, "bond_order": 0.78, "charge": -0.9, "hydrogen_bonds_accepted": 0, "angle_from_the_leaving_atom": 110}, {"atoms": "Ge2–Si4", "group": "SiH(Si)(Si)", "length_ang": 2.411, "bond_order": 0.92, "charge": 0.03, "angle_from_the_leaving_atom": 114}], "other_changing_bonds": [{"atoms": "Si11–O13", "length_ang": 2.532, "bond_order": 0.1}]}, {"point": "intermediate 1", "what": "an intermediate with the bond whole", "molecules": "GeSi₉H₁₇O₄⁻ + 3 H₂O", "free_energy_at_25_C_kJ_per_mol": {"ωB97M-V": 0.7, "PBE0-D3(BJ)": 9.4, "r²SCAN-D4": 2.0, "LC-ωPBE-D3(BJ)": 24.0, "ωB97M-V in C-PCM": -8.6}, "energy_without_thermal_terms_by_ωB97M-V_kJ_per_mol": -72.5, "centre": "Ge2", "centre's_charge": 0.6, "centre's_neighbours": [{"atoms": "Ge2–Si11", "group": "SiH(O)(Si)(Si), which leaves", "length_ang": 2.772, "bond_order": 0.46, "charge": 0.51}, {"atoms": "Ge2–O1", "group": "OH", "length_ang": 1.905, "bond_order": 0.64, "charge": -0.86, "hydrogen_bonds_accepted": 1, "angle_from_the_leaving_atom": 112}, {"atoms": "Ge2–O3", "group": "OH", "length_ang": 1.863, "bond_order": 0.73, "charge": -0.85, "hydrogen_bonds_accepted": 1, "angle_from_the_leaving_atom": 114}, {"atoms": "Ge2–Si4", "group": "SiH(Si)(Si)", "length_ang": 2.451, "bond_order": 0.92, "charge": 0.0, "angle_from_the_leaving_atom": 127}]}, {"point": "saddle 2", "what": "Between the two ends of its descents, Ge2–O14 forms, Ge2–Si11 breaks and O13–O14 breaks.", "unstable_mode_per_cm": "173i", "that_mode_mostly_changes": ["O13–O14", "Ge2–O14"], "free_energy_at_25_C_kJ_per_mol": {"ωB97M-V": 33.0, "PBE0-D3(BJ)": 33.3, "r²SCAN-D4": 4.3, "LC-ωPBE-D3(BJ)": 72.5, "ωB97M-V in C-PCM": 15.2}, "energy_without_thermal_terms_by_ωB97M-V_kJ_per_mol": -46.2, "centre": "Ge2", "centre's_charge": 0.66, "centre's_neighbours": [{"atoms": "Ge2–Si11", "group": "SiH(O)(Si)(Si), which leaves", "length_ang": 2.821, "bond_order": 0.34, "charge": 0.57}, {"atoms": "Ge2–O1", "group": "OH", "length_ang": 1.891, "bond_order": 0.66, "charge": -0.86, "hydrogen_bonds_accepted": 1, "angle_from_the_leaving_atom": 115}, {"atoms": "Ge2–O3", "group": "OH", "length_ang": 1.874, "bond_order": 0.71, "charge": -0.84, "hydrogen_bonds_accepted": 1, "angle_from_the_leaving_atom": 112}, {"atoms": "Ge2–Si4", "group": "SiH(Si)(Si)", "length_ang": 2.467, "bond_order": 0.87, "charge": -0.02, "angle_from_the_leaving_atom": 123}, {"atoms": "Ge2–O14", "group": "O(O)(Si)", "length_ang": 2.518, "bond_order": 0.17, "charge": -0.56, "hydrogen_bonds_accepted": 0, "angle_from_the_leaving_atom": 37}], "other_changing_bonds": [{"atoms": "O13–O14", "length_ang": 1.56, "bond_order": 0.87}]}, {"point": "the products' complex", "molecules": "GeSi₉H₁₅O₃⁻ + 4 H₂O", "free_energy_at_25_C_kJ_per_mol": {"ωB97M-V": -412.8, "PBE0-D3(BJ)": -394.5, "r²SCAN-D4": -412.6, "LC-ωPBE-D3(BJ)": -402.6, "ωB97M-V in C-PCM": -422.3}, "energy_without_thermal_terms_by_ωB97M-V_kJ_per_mol": -493.0, "centre": "Ge2", "centre's_charge": 1.3, "centre's_neighbours": [{"atoms": "Ge2–Si11", "group": "SiH(O)(Si)(Si), which leaves", "length_ang": 3.215, "bond_order": 0, "charge": 0.71}, {"atoms": "Ge2–O1", "group": "OH", "length_ang": 1.822, "bond_order": 0.71, "charge": -0.87, "hydrogen_bonds_accepted": 1}, {"atoms": "Ge2–O3", "group": "O", "length_ang": 1.738, "bond_order": 0.97, "charge": -1.01, "hydrogen_bonds_accepted": 2}, {"atoms": "Ge2–Si4", "group": "SiH(Si)(Si)", "length_ang": 2.395, "bond_order": 0.88, "charge": 0.01}, {"atoms": "Ge2–O13", "group": "O(Si)", "length_ang": 1.822, "bond_order": 0.67, "charge": -0.98, "hydrogen_bonds_accepted": 0}], "imaginary_modes_counted_as_real_per_cm": ["9i"]}], "barrier": {"at_25_C_kJ_per_mol": {"ωB97M-V": 37.9, "PBE0-D3(BJ)": 40.5, "r²SCAN-D4": 32.7, "LC-ωPBE-D3(BJ)": 72.5, "ωB97M-V in C-PCM": 32.0}, "range_over_the_methods_kJ_per_mol": 40.5, "that_range_as_percent_of_ωB97M-V's_barrier": 107, "by_ωB97M-V_it_runs": "from the separate reactants to saddle 1", "its_parts_by_ωB97M-V_kJ_per_mol": {"energy_in_a_vacuum": -139.7, "the_continuum": 97.4, "zero_point_energy": 14.2, "thermal_enthalpy": -5.7, "minus_T_times_entropy": 71.7}, "the_same_rise_by_the_structures'_B3LYP-D4_kJ_per_mol": 44.8}, "rates": [{"celsius": 25, "barrier_by_ωB97M-V_kJ_per_mol": 37.9, "log10_of_the_rate_per_second_with_1_mol_per_L_of_etchant": {"ωB97M-V": 6.2, "PBE0-D3(BJ)": 5.7, "r²SCAN-D4": 7.1, "LC-ωPBE-D3(BJ)": 0.1, "ωB97M-V in C-PCM": 7.2}, "log10_of_the_dilute_rate_constant_from_the_separate_reactants_by_ωB97M-V_L_per_mol_s": 6.2}, {"celsius": 80, "barrier_by_ωB97M-V_kJ_per_mol": 50.6, "log10_of_the_rate_per_second_with_1_mol_per_L_of_etchant": {"ωB97M-V": 5.4, "PBE0-D3(BJ)": 5.0, "r²SCAN-D4": 6.1, "LC-ωPBE-D3(BJ)": 0.3, "ωB97M-V in C-PCM": 6.2}}], "net_reaction": {"about": "That bond's reaction with the neutral reagent, between separate molecules in the continuum with no explicit water, each at 1 mol/L but for water, which is pure. The path's own products may differ from these, as by taking up water. Against eight measured equilibria, ωB97M-V's net reactions are 28 kJ/mol (109%) too favourable for the four in which HF replaces a borate's OH, and 6 (47%) off on average for the rest.", "smiles": "OO + [OH][Ge]1([OH])[SiH]2[SiH2][SiH]3[SiH2][SiH]([SiH2]2)[SiH2][SiH]1[SiH2]3 >> O + [OH][Ge]1([OH])[O][SiH]2[SiH2][SiH]3[SiH2][SiH]([SiH2]2)[SiH2][SiH]1[SiH2]3", "free_energy_at_25_C_kJ_per_mol": {"ωB97M-V": -431.3, "PBE0-D3(BJ)": -410.4, "r²SCAN-D4": -424.5, "LC-ωPBE-D3(BJ)": -424.7, "ωB97M-V in C-PCM": -431.2}, "energy_without_thermal_terms_by_ωB97M-V_kJ_per_mol": -445.1}, "other_saddles_or_held_points": {"about": "These are the structures' own B3LYP-D4 energies, with no thermal terms, above the reactants' complex. None is on the paths above.", "list": [{"between": ["the products' complex", "an intermediate with the bond broken and nothing in its place"], "is_a_saddle": true, "energy_kJ_per_mol": 23.6, "changing_bonds_ang": ["Ge–O 2.74", "O–O 1.48"]}, {"between": ["intermediate 1", "an intermediate with the bond broken and nothing in its place"], "is_a_saddle": true, "energy_kJ_per_mol": 25.1, "changing_bonds_ang": ["Ge–Si 3.07"]}]}, "starts_in_the_search": 9010, "series": ["M(OH)₂–M′ in a ten-atom cage, as on a (100) face, in which what changes is the elements", "Ge(OH)₂–Si on an edge of a ten-atom cage cut from silicon and capped with H, as on a (100) face, with Si elsewhere with each etchant"], "structures_ang": {"the separate cluster": ["O -2.198 -2.727 1.485", "Ge -1.916 -1.319 0.348", "O -3.516 -1.257 -0.515", "Si -0.273 -1.853 -1.322", "Si -0.174 -0.021 -2.785", "Si 0.356 1.934 -1.593", "Si 2.417 1.643 -0.508", "Si 2.276 -0.149 1.003", "Si 1.761 -2.113 -0.180", "Si 0.639 0.331 2.619", "Si -1.435 0.696 1.580", "Si -1.289 2.433 0.008", "H -1.466 -2.836 2.113", "H -4.217 -0.875 0.037", "H -0.671 -3.104 -2.027", "H -1.481 0.137 -3.478", "H 0.873 -0.263 -3.816", "H 0.453 3.072 -2.554", "H 3.480 1.367 -1.514", "H 2.782 2.889 0.221", "H 3.588 -0.330 1.689", "H 2.848 -2.399 -1.156", "H 1.662 -3.266 0.757", "H 1.040 1.547 3.379", "H 0.518 -0.799 3.580", "H -2.514 0.940 2.577", "H -2.611 2.622 -0.649", "H -0.929 3.701 0.702"], "the reactants' complex": ["O 2.450 -0.158 0.006", "Ge 0.838 -0.669 -0.513", "O 1.069 -1.660 -2.048", "Si -0.600 1.204 -1.042", "Si -1.019 2.362 0.953", "Si -2.017 0.927 2.521", "Si -4.042 0.136 1.638", "Si -3.633 -1.066 -0.336", "Si -2.613 0.358 -1.899", "Si -2.247 -2.897 0.154", "Si -0.219 -2.153 1.068", "Si -0.636 -0.908 3.013", "O 3.397 -0.363 -3.023", "O 4.214 -0.492 -1.837", "O 2.942 2.285 -2.894", "O 2.999 2.375 -0.188", "O 3.482 -1.410 2.079", "H 3.214 0.620 -3.054", "H 1.816 -1.262 -2.548", "H 0.044 2.102 -2.043", "H 0.262 2.900 1.496", "H -1.926 3.519 0.710", "H -2.286 1.686 3.778", "H -4.718 -0.742 2.634", "H -4.950 1.282 1.351", "H -4.925 -1.563 -0.893", "H -2.349 -0.387 -3.162", "H -3.547 1.474 -2.218", "H -2.947 -3.796 1.113", "H -1.983 -3.676 -1.088", "H 0.678 -3.307 1.365", "H -1.315 -1.759 4.030", "H 0.647 -0.434 3.600", "H 3.523 -0.395 -1.079", "H 2.921 2.404 -1.906", "H 2.037 2.474 -3.185", "H 2.745 1.401 -0.052", "H 2.325 2.890 0.280", "H 3.295 -2.350 1.939", "H 3.074 -0.948 1.282"], "saddle 1": ["O -0.660 -2.912 -0.139", "Ge 0.425 -1.484 0.201", "O 1.563 -2.185 1.432", "Si 1.762 -1.098 -1.768", "Si 3.608 0.211 -1.163", "Si 2.822 2.205 -0.213", "Si 1.635 3.356 -1.876", "Si -0.263 2.103 -2.448", "Si 0.407 0.028 -3.316", "Si -1.637 1.843 -0.558", "Si -0.605 0.517 1.073", "Si 1.368 1.768 1.579", "O -2.702 -0.898 0.968", "O -3.788 -0.084 1.493", "O -2.245 -2.544 2.911", "O -2.949 -1.878 -1.404", "O 0.241 -2.010 3.838", "H -1.441 -2.639 -0.673", "H 1.155 -2.158 2.333", "H 2.185 -2.423 -2.308", "H 4.449 -0.541 -0.190", "H 4.449 0.504 -2.358", "H 3.986 3.028 0.235", "H 2.490 3.575 -3.077", "H 1.211 4.693 -1.373", "H -1.040 2.827 -3.498", "H 1.153 0.234 -4.589", "H -0.792 -0.803 -3.622", "H -1.861 3.204 0.010", "H -2.956 1.324 -1.003", "H -1.230 0.527 2.423", "H 0.978 3.098 2.141", "H 2.157 1.087 2.649", "H -3.354 0.424 2.203", "H -2.425 -1.923 2.120", "H -2.254 -3.436 2.534", "H -2.959 -1.392 -0.514", "H -2.669 -1.220 -2.058", "H 0.464 -2.703 4.477", "H -0.680 -2.226 3.529"], "intermediate 1": ["O -1.883 -2.183 -0.499", "Ge -0.356 -1.059 -0.313", "O 0.873 -2.454 -0.196", "Si 0.120 -0.306 -2.596", "Si 2.216 0.718 -2.390", "Si 2.197 2.089 -0.479", "Si 0.576 3.761 -0.752", "Si -1.526 2.789 -1.118", "Si -1.427 1.400 -3.010", "Si -2.231 1.618 0.799", "Si -0.498 0.526 1.957", "Si 1.774 0.937 1.529", "O -0.753 1.551 3.401", "O 0.082 1.098 4.513", "O -2.015 -3.745 1.704", "O 0.619 -3.471 2.412", "O 2.048 -3.676 -2.279", "H -2.692 -1.647 -0.522", "H 0.894 -2.822 0.716", "H 0.115 -1.317 -3.697", "H 2.570 1.561 -3.568", "H 3.288 -0.307 -2.244", "H 3.536 2.743 -0.353", "H 0.530 4.629 0.460", "H 0.932 4.633 -1.908", "H -2.521 3.876 -1.368", "H -1.069 2.224 -4.200", "H -2.783 0.832 -3.261", "H -3.226 0.588 0.378", "H -2.977 2.593 1.649", "H -0.795 -0.792 2.583", "H 2.538 -0.343 1.525", "H 2.381 1.777 2.610", "H 0.768 1.788 4.549", "H -2.022 -3.164 0.895", "H -2.623 -3.318 2.326", "H -0.352 -3.576 2.250", "H 0.687 -2.698 2.993", "H 1.603 -3.244 -1.503", "H 1.402 -3.609 -2.998"], "saddle 2": ["O -2.754 0.455 -0.309", "Ge -0.998 -0.224 -0.485", "O -1.483 -2.033 -0.549", "Si -0.439 0.278 -2.836", "Si 1.537 -0.916 -3.217", "Si 3.070 -0.462 -1.496", "Si 3.569 1.828 -1.540", "Si 1.601 3.049 -1.174", "Si 0.066 2.561 -2.883", "Si 0.795 2.587 0.988", "Si 0.730 0.335 1.674", "Si 2.351 -1.047 0.668", "O -1.198 -0.445 3.535", "O -0.829 -0.330 2.024", "O -3.135 -2.866 1.452", "O -3.779 -0.204 2.179", "O -1.272 -3.165 3.409", "H -2.758 1.418 -0.428", "H -1.867 -2.285 -1.403", "H -1.478 -0.065 -3.855", "H 2.179 -0.553 -4.514", "H 1.251 -2.379 -3.261", "H 4.322 -1.231 -1.772", "H 4.570 2.154 -0.484", "H 4.168 2.200 -2.854", "H 1.918 4.509 -1.231", "H 0.658 2.979 -4.186", "H -1.172 3.368 -2.681", "H 1.632 3.399 1.925", "H -0.588 3.143 1.095", "H 1.232 0.419 3.093", "H 1.817 -2.441 0.626", "H 3.591 -1.113 1.503", "H -3.433 0.091 1.299", "H -2.543 -2.609 0.699", "H -3.506 -2.004 1.745", "H -1.980 -3.152 2.711", "H -2.991 -0.184 2.758", "H -1.191 -1.436 3.609", "H -1.666 -3.626 4.164"], "the products' complex": ["O 2.245 0.893 -1.884", "Ge 1.007 0.039 -0.856", "O 1.615 -1.475 -0.257", "Si -1.185 -0.050 -1.816", "Si -2.209 -1.853 -0.724", "Si -2.522 -1.350 1.547", "Si -4.027 0.451 1.607", "Si -2.989 2.370 0.739", "Si -2.292 1.993 -1.476", "Si -1.220 2.939 2.174", "Si 0.408 1.252 2.061", "Si -0.580 -0.777 2.746", "O 0.967 1.242 0.511", "O 4.530 0.947 -0.222", "O 2.345 -3.002 -2.236", "O 2.823 -0.905 -3.907", "O 3.623 -1.183 1.378", "H 2.489 0.319 -2.653", "H 2.673 -1.722 -3.362", "H -1.037 -0.321 -3.273", "H -3.548 -2.121 -1.320", "H -1.372 -3.071 -0.907", "H -3.149 -2.534 2.204", "H -5.239 0.112 0.810", "H -4.461 0.721 3.006", "H -3.977 3.489 0.698", "H -3.506 2.001 -2.342", "H -1.409 3.102 -1.932", "H -1.757 3.076 3.558", "H -0.641 4.252 1.772", "H 1.540 1.539 2.990", "H 0.385 -1.911 2.746", "H -1.017 -0.562 4.158", "H 3.771 0.988 -0.845", "H 1.574 -3.530 -2.492", "H 2.035 -2.441 -1.445", "H 4.275 0.226 0.398", "H 3.761 -0.933 -4.150", "H 2.818 -1.311 0.771", "H 3.257 -0.898 2.228"]}, "run_times": ["search by a learned potential (OrbMol-v2) plus a model of solvation (40 atoms): 810 s on 32 vCPUs (AMD EPYC).", "convergence of saddles, with the descents to their ends, by B3LYP-D4 in C-PCM water, in PySCF, 4 runs (40 atoms): 2,760 to 5,237 s each on 32 vCPUs (AMD EPYC, Intel Xeon).", "relaxation of the lowest candidates by B3LYP-D4 in C-PCM water, in PySCF, 3 runs (40 atoms): 1,709 to 3,210 s each on 32 vCPUs (AMD EPYC, Intel Xeon).", "vibrations by B3LYP-D4 in C-PCM water, in PySCF, 17 runs (28 to 40 atoms): 987 to 2,289 s each on 32 vCPUs (AMD EPYC, Intel Xeon).", "def2-TZVPD single points in PySCF, in four functionals in SMD water, and in ωB97M-V also in C-PCM and a vacuum, 7 runs (40 atoms): 1,314 to 1,983 s each on 16 vCPUs (AMD EPYC, Intel Xeon).", "search by a learned potential (OrbMol-v2) plus a model of solvation, 3 runs (12 to 29 atoms): 329 to 756 s each on 16 vCPUs (AMD EPYC, Intel Xeon).", "relaxation of the lowest candidates by B3LYP-D4 in C-PCM water, in PySCF, 2 runs (28 to 29 atoms): 599 to 940 s each on 16 vCPUs (AMD EPYC).", "relaxation of the lowest candidates by B3LYP-D4 in C-PCM water, in PySCF, 3 runs (3 to 12 atoms): 17 to 139 s each on 4 vCPUs (AMD EPYC).", "vibrations by B3LYP-D4 in C-PCM water, in PySCF, 3 runs (3 to 12 atoms): 7 to 170 s each on 4 vCPUs (AMD EPYC).", "search by a learned potential (OrbMol-v2) plus a model of solvation, 2 runs (3 to 4 atoms): 10 to 60 s each on 4 vCPUs (AMD EPYC).", "def2-TZVPD single points in PySCF, in four functionals in SMD water, and in ωB97M-V also in C-PCM and a vacuum, 2 runs (28 to 29 atoms): 916 to 947 s each on 8 vCPUs (AMD EPYC).", "def2-TZVPD single points in PySCF, in four functionals in SMD water, and in ωB97M-V also in C-PCM and a vacuum, 3 runs (3 to 12 atoms): 18 to 158 s each on 4 vCPUs (AMD EPYC, Intel Xeon)."]}